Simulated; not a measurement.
{"formula": "NiMnSe4", "space_group": "P2/m", "property": "band gap", "method": {"name": "HSE06, without phonons or spin–orbit coupling", "program": "dft", "known_error": "In our tests HSE06 left no gap in two magnets that are measured to have one of about 1 eV or more."}, "notes": ["The calculation keeps the crystal's symmetry, so it could miss a gap that needs orbitals or charges to order, or atoms to pair.", "The remaining notes are on the crystal's structure and ground state.", "Without a U, r²SCAN+rVV10 can turn an insulating sulfide or selenide with moments into a metal, as r²SCAN did GaV₄S₈ in our tests, though most such metals had no gap in HSE06 either.", "r²SCAN+rVV10 can give a metal moments that are too large, or that the real one lacks, and can choose the wrong order."], "structure": {"cell": {"a": 6.062, "b": 3.52, "c": 6.061, "beta": 109.63}, "sites": [["Ni", "1a", 0, 0, 0], ["Mn", "1e", 0.5, 0.5, 0], ["Se", "2m", 0.2478, 0, 0.7624], ["Se", "2n", 0.2355, 0.5, 0.2291]], "relaxed_in": "r²SCAN+rVV10", "starting_structure": "a calculated one from the Alexandria database"}, "values": {"band_gap_eV": 0.0}, "ground_state": {"method": "r²SCAN+rVV10", "program": "dft", "energy_above_hull_meV_per_atom": 42, "band_gap_eV": 0.0, "magnetic_order": "antiferromagnetic"}, "run_times": {"this_property": ["HSE06 single point with band energies, 2 runs (12 atoms, 70 k-points, bands at 7 k-points, spin-polarised): 2.7 to 3.4 min each on 16 vCPUs (AMD EPYC).", "PBEsol+U single point, 6 runs (12 atoms, 12 k-points, spin-polarised): 10 to 14 s each on 4 vCPUs (AMD EPYC), summing to 74 s.", "PBEsol+U search for the lowest filling of the orbitals (12 atoms, 12 k-points, spin-polarised, light settings): 2.9 min on 4 vCPUs (AMD EPYC).", "Together these used 1.9 vCPU-hours."]}}